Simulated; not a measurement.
{"formula": "Y5Al3C4", "space_group": "P4/mbm", "property": "surface energy and work function", "of": {"face": "(1 1 0)", "terminations": ["Al, with C at 1.10 Å beneath it as cut", "Y2C, with 2 Al at 1.37 Å beneath it as cut"]}, "method": {"name": "r²SCAN on a slab", "program": "dft", "known_error": "In our r²SCAN tests, work functions were 0.2 eV too low on average and up to 0.7 (37 faces of 16 crystals), and five elements' mean surface energies within 21% of measurement; compounds' are untested."}, "notes": ["The surface stress is rough: in our test on one face of a metal, it went from 0.8 to 1.9 N/m with the mesh and the thickness.", "The cut isn't flat, but goes round some atoms.", "The cut breaks 14.8 Y–Y (3.48 to 3.62 Å), 7.4 Y–Al (3.10 Å), 5.5 Y–C (2.50 Å) and 1.8 Al–C (2.06 Å) bonds per nm², for the two new faces together.", "The slab's two sides differ, so its energy and stress are their means, and any pair of numbers is in the order of the terminations.", "The slab is bare and stoichiometric. A learned potential (PET-OMat) chose its cut and starting positions, from which r²SCAN relaxed it, with its middle held. A reconstruction may have been missed, and no other thickness was tried."], "structure": {"cell": {"a": 10.904, "c": 3.514}, "sites": [["Y", "2c", 0, 0.5, 0.5], ["Y", "8i", 0.0504, 0.2293, 0], ["Al", "2b", 0, 0, 0.5], ["Al", "4h", 0.2043, 0.7043, 0.5], ["C", "4g", 0.1329, 0.6329, 0], ["C", "4h", 0.3378, 0.8378, 0.5]], "relaxed_in": "r²SCAN", "starting_structure": "a calculated one from the Materials Project", "slab": {"atoms": 48, "thickness_A": 15.4, "surface_cell": {"a": 3.51, "b": 15.42, "gamma": 90.0}}}, "values": {"mean_surface_energy_J_per_m2": 1.41, "work_function_eV": [3.63, 3.0], "mean_tensile_surface_stress_averaged_over_directions_N_per_m": 1.4, "outer_atoms_move_out_from_slab_middle_A": [{"Al": -0.27}, {"C": -0.05, "Y": -0.04}]}, "ground_state": {"method": "r²SCAN", "program": "dft", "energy_above_hull_meV_per_atom": 10, "magnetic_order": "none"}, "notes_on_the_results": {"notes": ["Another cut of this face gives 1.37 J/m²."]}, "run_times": {"this_property": ["The learned potential PET-OMat, first guess at the structure, which DFT may not use (24 atoms): 11 s on 4 vCPUs (AMD EPYC).", "The learned potential PET-OMat, screening and relaxations of candidate slabs, 4 runs: from 42 s (at most 112 atoms, 1 face) to 3.6 min (at most 112 atoms, 7 faces) on 16 vCPUs, summing to 7.0 min.", "r²SCAN relaxation in a fixed cell, 6 runs (cell with vacuum): from 45 s (24 atoms, 44 k-points, 6 steps) to 5.5 min (72 atoms, 22 k-points, 8 steps) on 16 vCPUs (AMD EPYC), summing to 13 min.", "r²SCAN single point, 9 runs: from 17 s (24 atoms, 480 k-points) to 3.6 min (72 atoms, 48 k-points, cell with vacuum) on 16 vCPUs (AMD EPYC), summing to 11 min.", "Together these used 8.5 vCPU-hours.", "These runs were for 6 cuts of its faces together."]}}